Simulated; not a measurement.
{"formula": "Cu2CdSiTe2S2", "space_group": "Fmm2", "property": "point defect", "of": {"defect": "P on Si's site"}, "method": {"name": "r²SCAN supercell at one k-point, searched from several starting structures in PBEsol, corrected for its size, and set against HSE06's band edges", "program": "VASP 6.6.1, with our DFT code for the band edges and the permittivity, and pydefect 0.10.1 for the correction"}, "notes": ["Charges from +1 to −1 were calculated, in a supercell of 48 atoms whose images lie 10.7 Å apart. There, at one mean-value k-point, away from Γ, VASP relaxed eleven defect structures with PBEsol, and then, with r²SCAN, the best at each charge that the defect held. A relaxation stops, often at its first step in the second functional, once it is predicted to gain under 4 meV more in the first or 8 meV in the second, and that gain is counted. One that runs out of steps may have up to 50 meV left. The size correction (after Kumagai and Oba) uses a static permittivity of 10.9 to 12.3 by axis.", "The remaining notes are on the crystal's structure and ground state.", "r²SCAN puts Cu's and Ag's filled d levels too high, so such a compound's gap is typically 0.6 to 1.1 eV too narrow, and can close."], "caution": "Some of these results are doubtful; see the notes after them.", "structure": {"cell": {"a": 8.194, "b": 8.265, "c": 11.006}, "sites": [["Cu", "8b", 0.25, 0.25, 0], ["Cd", "4a", 0, 0, 0.2079], ["Si", "4a", 0, 0, 0.7114], ["Te", "8c", 0, 0.231, 0.859], ["S", "8d", 0.2143, 0, 0.5947]], "relaxed_in": "r²SCAN", "starting_structure": "a calculated one from the Open Quantum Materials Database"}, "values": {"host_band_gap_eV": 1.17, "stable_charges": [1, 0, -1], "transition_levels": [{"charges": "+1/0", "above_valence_band_eV": 0.76, "below_conduction_band_eV": 0.41}, {"charges": "0/-1", "above_valence_band_eV": 0.84, "below_conduction_band_eV": 0.33}], "formation_energy_with_fermi_level_at_valence_band_top_eV": {"+1": 1.2, "0": 1.96, "-1": 2.8}, "formation_energy_with_fermi_level_in_mid_gap_eV": 1.79, "growth_for_these_energies": {"favours_the_defect": "most", "chemical_potentials_from_elements_at_0_K_eV": {"P": -0.35, "Si": -0.28}, "in_equilibrium_with": ["the phases into which the crystal would decompose, in its place", "solid Cu₄Si from our own calculations", "solid SiS₂ from the Materials Project", "solid Cu₅Si₂S₇ (structure by analogy)", "solid CuSi₂P₃ from Alexandria"]}, "unpaired_electrons": {"+1": 0, "0": 1, "-1": 0}, "capture_of_a_carrier": {"charge_before": 0, "captures": "hole", "zero_phonon_line_eV": 0.76, "relaxation_energy_eV": 0.36, "mean_phonon_energy_meV": 20, "huang_rhys_factor": 17.7, "classical_barrier_to_nonradiative_capture_eV": 0.11, "emission_peak_if_radiative_eV": 0.4, "emission_width_at_300_K_eV": 0.33}}, "ground_state": {"method": "r²SCAN", "program": "our DFT code", "energy_above_hull_meV_per_atom": 77, "magnetic_order": "none"}, "notes_on_the_results": {"notes": ["Aligned by the mean electrostatic potential, HSE06's valence-band top lies 0.47 eV below r²SCAN's, and its conduction-band bottom 0.06 eV above r²SCAN's, whose gap is 0.64 eV with the supercell's settings. These values leave out spin–orbit coupling, which narrows the ground state's gap by 0.02 eV. Unless it is said below, a deep level stays put while those edges move, so its depth changes by that edge's shift.", "At a charge of +1, it has 2 S at 2.12 to 2.17 Å and 2 Te at 2.50 Å, where Si had 2 S at 2.18 Å and 2 Te at 2.51 Å. At a charge of 0, with one unpaired electron and 39% of the atoms' spin on one S and one P, it has 2 S at 2.18 to 2.51 Å and 2 Te at 2.52 to 2.55 Å, where Si had 2 S at 2.18 Å and 2 Te at 2.51 Å. At a charge of −1, it has 2 S at 2.29 to 2.59 Å and 2 Te at 2.57 to 2.60 Å, where Si had 2 S at 2.18 Å and 2 Te at 2.51 Å, and lies 0.3 Å off the site.", "These energies put the crystal 77 meV per atom above its competing phases of other formulas, so it is taken as level with them, which narrows the chemical potentials' range or fixes them.", "At a charge of 0 the defect can capture a hole from the valence-band top, which frees 0.76 eV. The atoms then move, by 3.8 amu^½ Å in mass-weighted distance, and give 0.36 eV to phonons, so the emission peaks at 0.40 eV. By the forces that set off that motion, the phonons' mean energy is 20 meV, and so the Huang–Rhys factor is 18. That makes the band 0.20 eV wide at half its height in the cold, and 0.33 eV at 300 K. The two states' parabolas cross 0.11 eV up, which is the classical barrier to capture without light. Any error in HSE06's gap passes into these energies. Stiff modes rule the phonons' mean energy, so the Huang–Rhys factor is a lower bound. In our tests in GaN, this method's emission peaks were 0.15 to 0.9 eV too low.", "Not every starting structure settled in the search for a distortion that traps an electron at a charge of +1, so a lower state at a charge of 0 may have been missed.", "No growth is in equilibrium with so unstable a crystal. Its own atoms' chemical potentials are on average 0.08 eV higher than those that are used, and one element's may be many times that, which would shift the formation energies, but not the levels.", "The charge 0 is stable by only 0.04 eV, which is within this method's error, so it may not be stable at all. Only the nearest neighbours are listed, so longer bonds may be left out."], "on_the_method": {"known_error": "Twenty donors' levels were 0.15 eV from measured ones on average, but the seven deeper than 0.1 eV were 0.4 off and the worst 1.4; formation energies were 0.5 eV off for Schottky and Frenkel pairs, nearly all in halides, and a like calculation of neutral oxygen vacancies was 0.8 eV off."}}, "run_times": {"this_property": ["Our DFT code, r²SCAN single point (8 atoms, 4×4×4 k-mesh): 12 s on 4 vCPUs (AMD EPYC).", "Our DFT code, HSE06 single point with band energies (8 atoms, 75 k-points, bands at 1 k-point): 56 s on 16 vCPUs (AMD EPYC).", "Our DFT code, r²SCAN single point with band energies (8 atoms, 5×5×5 k-mesh, bands at 4 k-points): 17 s on 4 vCPUs (AMD EPYC).", "Our DFT code, r²SCAN DFPT Γ-point phonons, permittivity and Born charges with their ground state (8 atoms, 200 k-points, further k-points of its own for the field's response): 84 s on 16 vCPUs (AMD EPYC).", "pydefect, finite-size charge corrections, 12 runs: 2 s each on 4 vCPUs (AMD EPYC), summing to 24 s.", "Its runs, timed or not, include those on the perfect crystal, and any on an element, but not those behind its hull of competing phases."]}}